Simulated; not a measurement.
{"title": "Diffusion of Be through Ta, by vacancies", "series": ["Be in elemental metals, on the host's site", "Guests in Ta, on the host's site"], "method": "Plane-wave PAW DFT in our DFT code, in a neutral periodic cell of the ideal crystal, of fixed size, at 0 K, with no zero-point energy or spin–orbit coupling. The learned potential PET-OMat-S 1.0 proposed starting structures, and gives none of the values. r²SCAN relaxed them with quicker settings: a 2×2×2 k-mesh, a smearing of 0.2 eV, coarser grids, larger cores for a host's late metals, and plane waves that fade out around 390 eV. r²SCAN's energies are single points at those structures, on a 5×5×5 mesh (interpolated from a coarser one) with that cutoff at 390 eV and a search for lower electronic and magnetic states, and are extrapolated from a smearing of 0.1 eV to none. PBEsol, RPBE and optB86b-vdW gave single points on the coarse mesh, with spin only where r²SCAN has moments and with those structures stretched to each one's own lattice, and take r²SCAN's correction for the mesh. Tantalum has 13 valence electrons.", "search": "The potential found 4 forms and tried 20 paths between them. r²SCAN then made 4 relaxations, screened the saddles that could matter by single points, and made 2 climbing-image elastic bands, from bent starts. No saddle's vibrations were calculated. The search allows one vacancy, within 5.2 Å of the guest, and at most one host atom on a wrong site, so it leaves out clusters of vacancies. This is diffusion through the perfect lattice, while in a real film grain boundaries are often much faster.", "definitions": "The migration barrier is the highest saddle of the lowest path found on which the guest can travel without end, over the defect's lowest form. The pair has to travel as a whole, so the vacancy must also get round the guest, or leave it and come back. A binding energy is positive where the two attract. The activation energies are the highest saddle over the lone guest on its site, with and without the cost of making the vacancy, and hold at low temperature while few guests are paired. But where a vacancy costs less than the binding energy, most guests on these sites are paired in equilibrium, so the one with equilibrium vacancies counts from the pair, and equals the migration barrier. Clusters aren't allowed for. A guest that prefers another sort of site has to pay that difference too. A removed host atom joins the host. A relaxation volume is by how much the defect would swell a free crystal, and directions are on the conventional cell's three axes.", "known_errors": "Against measurements, the main method's activation energies were 7% off on average (0.23 eV, and at worst 32% too low, for Pt in Pt) for self-diffusion in 9 metals, and 6% off on average (0.22 eV, and at worst 17% too high, for Al in Zr) for 14 solutes in Ni, W, Ti and Zr. Differences between guests in one host were off by 0.28 eV, which is 74% of their mean size, and 10 of the 11 over 0.3 eV had the right sign. That misses our mark for the differences. The barrier wasn't checked apart from the other terms. In tests, a final mesh 1.6 times as dense moved 9 barriers by 0.01 eV on average (0.4% of their size, and 0.03 eV at most), and 21 vacancies' formation energies by 0.03 eV on average (1.4% of their size, and 0.13 eV at most). Cells of twice the size moved 14 barriers by 0.09 eV on average (3.0% of their size, and 0.39 eV at most), and 12 vacancies' formation energies by 0.07 eV on average (2.3% of their size, and 0.29 eV at most). VASP in our DFT code's place moved 7 barriers by 0.01 eV on average (0.3% of their size, and 0.02 eV at most), and 4 vacancies' formation energies by 0.01 eV on average (0.3% of their size, and 0.02 eV at most). The search can miss a lower path or form. Of 53 routes that a test searched again, twice as hard and with other potentials, 4 ended with a saddle or a resting form over 0.1 eV lower, and 2 with one that much higher, by up to 23% of the barrier. Binding energies are less sure in proportion. The denser mesh moved 7 of them by 0.03 eV on average (9% of their size, and 0.06 eV at most), and the larger cells moved 10 by 0.04 eV (10%, and 0.14 eV at most).", "host": {"name": "Ta", "structure": "body-centred cubic", "space_group": "Im-3m (229)", "r²SCAN lattice constants, Å": [3.305, 3.305, 3.305], "r²SCAN bulk modulus, GPa": 201, "supercell": "108 sites, at least 14.02 Å from their images"}, "values": {"migration barrier, eV": {"r²SCAN": 0.96, "PBEsol": 0.92, "RPBE": 0.87, "optB86b-vdW": 0.9}, "vacancy's formation energy, eV": {"r²SCAN": 3.17, "PBEsol": 3.27, "RPBE": 2.95, "optB86b-vdW": 3.19}, "activation energy with equilibrium vacancies, eV": {"r²SCAN": 3.62, "PBEsol": 3.71, "RPBE": 3.35, "optB86b-vdW": 3.61}, "binding energy of the lowest pair, eV": {"r²SCAN": 0.51, "PBEsol": 0.48, "RPBE": 0.47, "optB86b-vdW": 0.47}, "activation energy at a fixed concentration of vacancies, eV": {"r²SCAN": 0.45, "PBEsol": 0.44, "RPBE": 0.4, "optB86b-vdW": 0.43}, "r²SCAN binding energy of a pair 4.67 Å apart, partly with the quicker settings, eV": 0.01, "the path's highest hop that moves the guest": {"in which": "the guest moves 2.96 Å", "its top over the lowest pair, eV": {"r²SCAN": 0.96, "PBEsol": 0.83, "RPBE": 0.81, "optB86b-vdW": 0.79}}, "directions": "That barrier is for travel in all three dimensions.", "agreement": "r²SCAN, PBEsol, RPBE and optB86b-vdW put the migration barrier from 0.87 to 0.96 eV, a spread of 9% of r²SCAN's value."}, "rates": {"about": "Each is log₁₀ of a rate in s⁻¹, as ν exp(−E/kT) with that functional's energy. ν is 5.6 THz, the frequency in a sine-shaped well of the limiting hop's r²SCAN height, length and mass. That leaves out the entropy and the number of equivalent hops, which can add two or more decades, and an error of 0.1 eV is 0.75 decades at 400 °C.", "one pair's passages over the highest saddle": {"100 °C": {"r²SCAN": -0.2, "PBEsol": 0.4, "RPBE": 1.0, "optB86b-vdW": 0.6}, "400 °C": {"r²SCAN": 5.6, "PBEsol": 5.9, "RPBE": 6.3, "optB86b-vdW": 6.0}, "800 °C": {"r²SCAN": 8.2, "PBEsol": 8.4, "RPBE": 8.7, "optB86b-vdW": 8.5}}, "one guest atom's, with equilibrium vacancies": {"100 °C": {"r²SCAN": -36.1, "PBEsol": -37.4, "RPBE": -32.5, "optB86b-vdW": -36.1}, "400 °C": {"r²SCAN": -14.3, "PBEsol": -15.0, "RPBE": -12.3, "optB86b-vdW": -14.3}, "800 °C": {"r²SCAN": -4.2, "PBEsol": -4.7, "RPBE": -3.0, "optB86b-vdW": -4.2}}}, "the lowest form, in r²SCAN": {"form": "The guest is on a site of Ta, 0.13 Å from its centre. Empty site: Ta (3.4 Å from the guest).", "guest's nearest atoms' distances, Å": {"Ta": [2.78, 2.78, 2.78, 2.78, 2.81, 2.81, 2.81, 2.81, 3.17, 3.27, 3.27, 3.27, 3.27]}, "guest's Bader charge, e": 0.0, "guest's Bader volume, Å³": 10.4, "guest's moment, μB": 0.0, "relaxation volume, Å³": -15.1, "atoms around the guest (x y z from it, Å)": "Ta -1.52 1.65 -1.65; Ta -1.52 1.65 1.65; Ta -1.52 -1.65 1.65; Ta -1.52 -1.65 -1.65; Ta 1.83 1.51 -1.51; Ta 1.83 1.51 1.51; Ta 1.83 -1.51 1.51; Ta 1.83 -1.51 -1.51; Ta -3.17 0.00 0.00; Ta 0.13 3.27 0.00; Ta 0.13 0.00 3.27; Ta 0.13 0.00 -3.27; Ta 0.13 -3.27 0.00"}, "the highest saddle, in r²SCAN": {"on a hop in which": "the guest moves 2.96 Å", "guest's nearest atoms' distances, Å": {"Ta": [2.69, 2.69, 2.7, 2.7, 2.7, 2.71, 3.41, 3.41, 3.41, 3.42, 3.42, 3.43]}, "guest's Bader charge, e": 0.26, "guest's Bader volume, Å³": 10.5, "guest's moment, μB": 0.0, "relaxation volume, Å³": -12.9, "atoms around the guest (x y z from it, Å)": "Ta 0.74 -2.48 -0.75; Ta 2.48 -0.75 0.75; Ta -0.75 -0.74 -2.48; Ta 0.74 0.75 2.48; Ta -0.75 2.49 0.75; Ta -2.49 0.76 -0.75; Ta 2.35 -0.71 -2.36; Ta 2.35 2.36 0.72; Ta -2.36 -2.35 -0.72; Ta 0.72 -2.36 2.37; Ta -2.37 0.72 2.36; Ta -0.73 2.37 -2.37"}, "path": {"about": "Energies here are r²SCAN's with the quicker settings, over form A, which is the lowest with the final ones. These hops can be repeated without end, and each round advances the guest by 0.95 Å along [1 1 1] on average.", "forms": {"A": {"energy, eV": 0.0, "form": "The guest is on a site of Ta, 0.13 Å from its centre. Empty site: Ta (3.4 Å from the guest)."}, "B": {"energy, eV": 0.4, "form": "The guest is on a site of Ta, 0.05 Å from its centre. Empty site: Ta (2.9 Å from the guest)."}}, "hops": [{"from": "A", "to": "B", "in which": "an atom of Ta moves 2.47 Å", "top, eV": 0.93}, {"from": "B", "to": "B", "in which": "the guest moves 2.96 Å", "top, eV": 0.92}, {"from": "B", "to": "A", "in which": "an atom of Ta moves 2.47 Å", "top, eV": 0.93}]}, "run_times": ["r²SCAN relaxation of the perfect supercell, in our DFT code (108 atoms): 93 s on 16 vCPUs (AMD EPYC).", "r²SCAN single points at the full cutoff, on the fine mesh with a search for lower electronic states, and on the coarse mesh, in our DFT code, 2 runs (107 to 108 atoms): 811 to 995 s each on 16 vCPUs (AMD EPYC).", "single points in PBEsol, RPBE, optB86b-vdW, in our DFT code, 2 runs (107 to 108 atoms): 147 to 170 s each on 8 vCPUs (AMD EPYC).", "relaxations of a reference crystal or molecule in each functional, in our DFT code, 4 runs (1 to 2 atoms): 5 to 12 s each on 8 vCPUs (AMD EPYC).", "a search for forms and paths with the learned potential PET-OMat-S 1.0, which only proposes structures (107 atoms): 138 s on 8 vCPUs (AMD EPYC).", "a stretch of the search for the lowest path, which is many r²SCAN relaxations and elastic bands, in our DFT code (107 atoms): 70 s on one H100.", "r²SCAN single points at the full cutoff, on the fine mesh with a search for lower electronic states, and on the coarse mesh, in our DFT code, 4 runs (107 to 108 atoms): 36 to 49 s each on one H100.", "single points in PBEsol, RPBE, optB86b-vdW, in our DFT code, 2 runs (107 to 108 atoms): 15 to 31 s each on one H100.", "a search for single sites' forms with the learned potential PET-OMat-S 1.0, which only proposes structures, 2 runs (107 to 108 atoms): 54 to 107 s each on 4 vCPUs (AMD EPYC).", "r²SCAN relaxations of one site, in our DFT code, 2 runs (107 to 108 atoms): 90 to 167 s each on 8 vCPUs (AMD EPYC, Intel Xeon 6975P-C)."]}